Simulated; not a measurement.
{"formula": "Hf6ZnC4", "space_group": "Cmcm", "property": "Bader charges", "method": {"name": "r²SCAN, with Bader's analysis of the density", "program": "our DFT code", "known_error": "In our tests on over 100 crystals, our DFT code's and VASP's mean charges of an element differed by 0.01 e in the median, and by about 0.3 e at most, in perchlorates, where our DFT code's match a calculation with all the electrons."}, "notes": ["Sites are numbered by element in the order of the structure's list, and are given only where an element's atoms differ by 0.05 e or more.", "A Bader charge is not an oxidation state: in a salt it's usually smaller, and in an alloy it also counts how the atoms share the space.", "Our own script averages the atoms' charges, and gives any maximum of the density on a bond between two like atoms of a non-metal or metalloid to those atoms.", "Electrons between the atoms, as in an electride, count as an atom's unless the density has a maximum there.", "The values leave out spin–orbit coupling."], "structure": {"cell": {"a": 3.333, "b": 11.031, "c": 17.341}, "sites": [["Hf", "4a", 0, 0, 0], ["Hf", "4c", 0, 0.1506, 0.25], ["Hf", "8f", 0, 0.2745, 0.5785], ["Hf", "8f", 0, 0.4631, 0.1516], ["Zn", "4c", 0, 0.8405, 0.25], ["C", "8f", 0, 0.0899, 0.1219], ["C", "8f", 0, 0.3615, 0.0402]], "relaxed_in": "r²SCAN", "starting_structure": "a calculated one from the Alexandria database"}, "values": {"mean_charges_e": {"Hf": 1.73, "Zn": -1.69, "C": -2.18}, "charges_of_unlike_sites_e": {"Hf1": 1.99, "Hf2": 1.22, "Hf3": 1.95, "Hf4": 1.64}, "mean_basin_volumes_Å3": {"Hf": 13.2, "Zn": 22.6, "C": 14.3}}, "ground_state": {"method": "r²SCAN", "program": "our DFT code", "energy_above_hull_meV_per_atom": 5, "magnetic_order": "none"}, "run_times": {"this_property": ["Our DFT code, r²SCAN single point with Bader charges (22 atoms, 300 k-points): 77 s on 16 vCPUs (Intel Xeon)."]}}